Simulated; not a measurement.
{"formula": "CaCu3Ga2Nb2O12", "space_group": "Pn-3", "property": "effective masses", "method": {"name": "r²SCAN without spin–orbit coupling or phonons, as the bare bands' conductivity masses, averaged over each edge's carriers at 300 K", "program": "The DFT code and BoltzTraP2 26.3.1"}, "notes": ["The distance to the next band is the least at one k-point, among the states within 0.1 eV of the edge.", "The moments are held in their order, which a real crystal may have lost at 300 K. Another order, even of nearly the same energy, can halve or double a heavy mass.", "The remaining notes are on the crystal's structure and ground state.", "r²SCAN can choose the wrong magnetic order, or give one to a crystal that really has none."], "caution": "Some of these results are doubtful; see the notes after them.", "values": {"electron_mass_mₑ": 7.5, "electron_density_of_states_mass_mₑ": 12, "effective_density_of_conduction_states_at_300_K_per_cm3": 1.1e+21, "conduction_bottom_at": "M", "distance_to_the_next_conduction_band_of_its_spin_eV": 0.0, "hole_mass_mₑ": 12, "hole_density_of_states_mass_mₑ": 12, "effective_density_of_valence_states_at_300_K_per_cm3": 1e+21, "valence_top_at": "M", "distance_to_the_next_valence_band_of_its_spin_eV": 0.0}, "structure": {"origin_choice": 2, "cell": {"a": 7.458}, "sites": [["Ca", "2a", 0.25, 0.25, 0.25], ["Cu", "6d", 0.25, 0.75, 0.75], ["Ga", "4b", 0, 0, 0], ["Nb", "4c", 0.5, 0.5, 0.5], ["O", "24h", 0.0541, 0.5735, 0.7494]], "relaxed_in": "r²SCAN", "starting_structure": "a calculated one from the Materials Project"}, "ground_state": {"method": "r²SCAN", "program": "dft", "energy_above_hull_meV_per_atom": 50, "magnetic_order": "antiferromagnetic"}, "notes_on_the_results": {"notes": ["The gap of these bands, 1.53 eV, is well under HSE06's, 3.62, but HSE06 can overstate the gaps of such compounds, so either may be the nearer.", "The remaining notes are on the crystal's structure and ground state.", "Learned potentials relaxed some other structures of this formula and put them higher, and DFT didn't calculate them, so one may still be lower.", "Without a U, the gap in r²SCAN of a compound with moments on an open d shell can be several times too narrow."], "on_the_method": {"known_error": "We have no test on magnets or on bands as narrow as its electrons' and holes', whose masses depend strongly on the functional, and whose real carriers often hop as small polarons."}}, "run_times": {"this_property": ["r²SCAN single point with band energies, 8 runs (40 atoms, 5×5×5 k-mesh, spin-polarised): from 12 s (bands at 1 k-point) to 6.8 min (bands at 160 k-points) on 16 vCPUs, summing to 30 min.", "BoltzTraP2, band interpolation and Boltzmann transport (40 atoms, 16 bands, 86 irreducible k-points): 4 s on 4 vCPUs (Intel Xeon).", "Together these used 7.9 vCPU-hours."]}}